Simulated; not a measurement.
{"material": "Cu(111) on Sr-ended SrHfO₃(010) (orthorhombic perovskite structure)", "family": "metal films on oxides and halides", "design": {"metal": "Cu(111)", "substrate": "SrHfO3(010):Sr"}, "interface": "Cu(111) on Sr-ended SrHfO₃(010) (orthorhombic perovskite structure)", "metal_structure": "fcc", "model": "A clean film on a clean face, at 0 K. It is strained to a common cell with at least six of its atoms to a layer, and never to a smaller one or a multiple of that, even where the two lattices match, so it usually meets the face at many different sites. The work of adhesion is the work to part them, or twice the metal's surface energy if that is less. The contact angle follows from it by the Young–Dupré equation.", "method": "r²SCAN+rVV10 with PAW at 450 eV, in the DFT code. The learned potential PET-MAD searched for the face's reconstruction and the film's placing, and DFT relaxed the lowest that it found, with the ceramic's lower half held and the film's outer layers rigid. There is no dipole correction. Each material's crystal and surface energy, and an insulator's band edges, were calculated once beforehand, and aren't among this design's timed runs.", "check_against_measurements": {"summary": "The work of adhesion was compared with published wetting, mostly read at second hand (Harding 1970, Ogino 1973, Li 1992, Gladkikh 2015, and others). Nearly all is of liquid drops, whose works were divided by 0.78, the median ratio of the liquids' measured tensions to the calculated surface energies. On 46 pairs, changes were 0.73 J/m² off, against 0.84 for predicting none, but changes of substrate alone were no better than predicting none, and Fe, Co and Ni on silica came out about 1 J/m² too low. So the least change is supported only for a change of metal. A single contact angle, fitted to all pairs, does better, at 0.60. Pairs that reacted in the laboratory were left out, though some are allowed here, such as Ti on MgO. The angle was not scored, and the height and the barrier are unchecked. Three pairs that were found later, on Y₂O₃ and BaTiO₃, were missed by 0.4 to 0.6 J/m², and leave those figures nearly as they are. Only 16 of the listed crystals were compared, so the rest are unchecked, as are films of Sb, Bi and compounds.", "properties": {"work of adhesion": {"bar": "missed, with an error in a change of 0.73 J/m² where at most 0.45 was allowed, and 73% of signs right where 80% were needed", "least_change_taken_as_resolved": "0.8 J/m²"}}, "failed": {"a work of adhesion's change between two substrates": "an error in a change of 0.68 J/m², against a bar of 0.45 and 0.60 for predicting no change"}}, "known_limit": "The work to part is the strained film's, while the metal's surface energy is the unstrained one. The contact angle, the cap on the work of adhesion and any interface energy therefore mix the two, and may be biased where the strain changes the film's area by over 5%, as it does in this cell. The size of that bias wasn't calculated.", "warnings": ["This face's ending names its highest atoms, or an ionic crystal's highest cation, which needn't make up its whole outer plane."], "work_of_adhesion_J_per_m2": 1.13, "work_to_part_J_per_m2": 1.13, "work_to_part_before_sides_relax_J_per_m2": 1.65, "work_to_part_by_PET_MAD_J_per_m2": 0.92, "given_back_as_sides_relax_J_per_m2": {"film": 0.45, "ceramic": 0.08}, "contact_angle_degrees": 113, "metal_surface_energy_J_per_m2": 1.85, "ceramic_surface_energy_mean_of_both_faces_J_per_m2": 1.52, "first_layer_above_highest_ceramic_atom_angstrom": 2.55, "first_layer_to_nearest_ceramic_atom": {"Cu–Sr": {"least_angstrom": 3.02, "mean_angstrom": 3.3, "film_atoms": 20, "film_atoms_near_the_least": 10, "near_means_within_angstrom": 0.35}, "Cu–O": {"least_angstrom": 1.97, "mean_angstrom": 3.08, "film_atoms": 20, "film_atoms_near_the_least": 6, "near_means_within_angstrom": 0.35}, "Cu–Hf": {"least_angstrom": 3.96, "mean_angstrom": 4.93, "film_atoms": 20, "film_atoms_near_the_least": 6, "near_means_within_angstrom": 0.35}}, "in_the_top_angstrom_of_a_cell_of_the_bare_face": "2 O and 2 Sr", "area_angstrom2": 99.8, "film_principal_strains": [-0.0281, -0.065], "angle_as_laid_between_film_shortest_in_plane_bond_and_face_shortest_repeat_degrees": 14.0, "k_mesh": [3, 2, 1], "electron_barrier_with_HSE06_edges_eV": 2.53, "ceramic_HSE06_gap_on_its_mesh_eV": 5.88, "barrier_range_over_the_middle_atoms_eV": 0.61, "barrier_definition": "The bulk's HSE06 conduction edge, lined up on the electrostatic potential at the slab's middle atoms, less the slab's r²SCAN+rVV10 Fermi level. The range is the span of those atoms' line-ups. That span is between single sites of a thin, relaxed slab, and isn't the mean's error. In 173 test designs the innermost atoms alone moved the mean by at most about 0.25 eV.", "bulk_HSE06_and_r2SCAN_edges_seconds_on_16_CPUs": 79, "crystals": ["SrHfO₃ is indexed in Pnma, with a = 5.781 Å, b = 8.139 Å, c = 5.754 Å, as DFT relaxed it. It started from the Materials Project's entry mp-3378, which PET-MAD relaxed first."], "structure_relaxed_by_PET_MAD": {"cell_angstrom": [[5.754, 5.781, 0.0], [-11.507, 5.781, 0.0], [0.0, 0.0, 26.484]], "elements": ["Sr", "Sr", "Sr", "Sr", "Sr", "Sr", "O", "O", "O", "O", "O", "O", "O", "O", "O", "O", "O", "O", "Hf", "Hf", "Hf", "Hf", "Hf", "Hf", "O", "O", "O", "O", "O", "O", "Sr", "Sr", "Sr", "Sr", "Sr", "Sr", "O", "O", "O", "O", "O", "O", "O", "O", "O", "O", "O", "O", "Hf", "Hf", "Hf", "Hf", "Hf", "Hf", "O", "O", "O", "O", "O", "O", "Cu", "Cu", "Cu", "Cu", "Cu", "Cu", "Cu", "Cu", "Cu", "Cu", "Cu", "Cu", "Cu", "Cu", "Cu", "Cu", "Cu", "Cu", "Cu", "Cu", "Cu", "Cu", "Cu", "Cu", "Cu", "Cu", "Cu", "Cu", "Cu", "Cu", "Cu", "Cu", "Cu", "Cu", "Cu", "Cu", "Cu", "Cu", "Cu", "Cu", "Cu", "Cu", "Cu", "Cu", "Cu", "Cu", "Cu", "Cu", "Cu", "Cu", "Cu", "Cu", "Cu", "Cu", "Cu", "Cu", "Cu", "Cu", "Cu", "Cu", "Cu", "Cu", "Cu", "Cu", "Cu", "Cu", "Cu", "Cu", "Cu", "Cu", "Cu", "Cu", "Cu", "Cu", "Cu", "Cu", "Cu", "Cu", "Cu", "Cu"], "positions_angstrom": [[-0.094, 5.943, 11.777], [-5.805, 5.868, 11.602], [-0.033, 0.139, 11.77], [-2.849, 3.062, 11.781], [-2.858, 8.769, 11.594], [3.002, 2.99, 11.776], [-0.336, 2.792, 11.846], [-0.345, 8.681, 11.812], [-5.95, 8.492, 11.831], [-2.674, 5.802, 11.835], [-8.293, 5.621, 11.812], [3.214, 5.654, 11.846], [1.65, 7.433, 10.088], [-4.11, 7.427, 9.924], [1.661, 1.66, 10.076], [-4.505, 4.521, 9.991], [-4.542, 10.328, 10.028], [1.199, 4.564, 10.055], [-2.886, 5.774, 9.787], [-8.653, 5.779, 9.802], [2.862, 5.775, 9.836], [-5.737, 2.882, 9.797], [-5.75, 8.668, 9.791], [0.012, 2.888, 9.833], [-1.226, 1.223, 9.549], [-1.224, 7.012, 9.559], [-6.999, 7.017, 9.533], [-1.649, 4.123, 9.576], [-7.388, 4.135, 9.495], [4.09, 4.102, 9.57], [-2.844, 2.738, 7.725], [-2.844, 8.519, 7.725], [-8.598, 8.519, 7.725], [-0.032, 5.629, 7.725], [-5.786, 5.629, 7.725], [-5.786, 11.41, 7.725], [2.471, 5.868, 7.725], [-3.282, 5.868, 7.725], [-9.036, 5.868, 7.725], [-5.348, 2.977, 7.725], [-5.348, 8.758, 7.725], [0.405, 2.977, 7.725], [-1.515, 4.258, 6.043], [-7.269, 4.258, 6.043], [-7.269, 10.039, 6.043], [-1.362, 1.368, 6.042], [-1.362, 7.149, 6.042], [-7.115, 7.149, 6.042], [-5.697, 2.867, 5.801], [-5.697, 8.648, 5.801], [0.056, 2.867, 5.801], [-2.933, 5.758, 5.801], [-8.687, 5.758, 5.801], [2.821, 5.758, 5.801], [-4.426, 4.439, 5.5], [-4.426, 10.22, 5.5], [1.328, 4.439, 5.5], [1.549, 7.33, 5.503], [-4.205, 7.33, 5.503], [-9.958, 7.33, 5.503], [-3.46, 15.06, 14.827], [-4.014, 12.755, 14.517], [-5.117, 16.761, 14.816], [-5.739, 14.483, 13.83], [-0.562, 17.96, 14.851], [-1.13, 15.635, 14.603], [-7.438, 16.195, 14.604], [-8.006, 13.86, 14.836], [-2.841, 17.361, 13.835], [-9.078, 17.836, 13.704], [-9.795, 15.65, 14.79], [-4.552, 19.076, 14.521], [-11.018, 19.744, 13.722], [-11.482, 17.33, 14.631], [-6.238, 20.723, 13.75], [-6.913, 18.553, 14.82], [-13.173, 19.05, 14.809], [-13.855, 16.854, 13.777], [-8.641, 20.224, 14.628], [-10.294, 21.951, 14.773], [-2.017, 16.46, 16.675], [-2.565, 14.121, 16.898], [-3.733, 18.181, 16.619], [-4.317, 15.876, 16.942], [-4.892, 13.567, 16.632], [0.317, 17.005, 16.897], [-6.065, 17.627, 16.898], [-6.611, 15.288, 16.667], [-1.44, 18.765, 16.947], [-7.814, 19.391, 16.901], [-8.406, 17.095, 16.672], [-8.945, 14.742, 16.896], [-9.442, 21.048, 16.892], [-10.059, 18.769, 15.874], [-10.689, 16.492, 16.898], [-5.52, 19.973, 16.629], [-11.726, 20.439, 16.666], [-12.317, 18.146, 16.895], [-7.181, 21.656, 15.898], [-14.608, 17.56, 16.612], [-1.014, 17.466, 18.928], [-1.589, 15.154, 18.928], [-2.74, 19.2, 18.928], [-3.315, 16.888, 18.928], [-3.891, 14.576, 18.928], [-4.466, 12.263, 18.928], [-5.042, 18.622, 18.928], [-5.617, 16.31, 18.928], [-6.192, 13.998, 18.928], [-6.768, 20.357, 18.928], [-7.343, 18.044, 18.928], [-7.918, 15.732, 18.928], [-8.494, 22.091, 18.928], [-9.069, 19.778, 18.928], [-9.644, 17.466, 18.928], [-10.22, 15.154, 18.928], [-10.795, 21.513, 18.928], [-11.371, 19.2, 18.928], [-11.946, 16.888, 18.928], [-13.672, 18.622, 18.928], [-2.932, 15.539, 20.984], [-3.507, 13.227, 20.984], [-4.658, 17.273, 20.984], [-5.233, 14.961, 20.984], [-0.055, 18.43, 20.984], [-0.63, 16.117, 20.984], [-6.959, 16.695, 20.984], [-7.535, 14.383, 20.984], [-2.356, 17.852, 20.984], [-8.686, 18.43, 20.984], [-9.261, 16.117, 20.984], [-4.082, 19.586, 20.984], [-10.412, 20.164, 20.984], [-10.987, 17.852, 20.984], [-5.809, 21.32, 20.984], [-6.384, 19.008, 20.984], [-12.713, 19.586, 20.984], [-13.288, 17.273, 20.984], [-8.11, 20.742, 20.984], [-9.836, 22.476, 20.984]]}, "structure_relaxed_by_DFT": {"cell_angstrom": [[5.754, 5.781, 0.0], [-11.507, 5.781, 0.0], [0.0, 0.0, 26.484]], "elements": ["Sr", "Sr", "Sr", "Sr", "Sr", "Sr", "O", "O", "O", "O", "O", "O", "O", "O", "O", "O", "O", "O", "Hf", "Hf", "Hf", "Hf", "Hf", "Hf", "O", "O", "O", "O", "O", "O", "Sr", "Sr", "Sr", "Sr", "Sr", "Sr", "O", "O", "O", "O", "O", "O", "O", "O", "O", "O", "O", "O", "Hf", "Hf", "Hf", "Hf", "Hf", "Hf", "O", "O", "O", "O", "O", "O", "Cu", "Cu", "Cu", "Cu", "Cu", "Cu", "Cu", "Cu", "Cu", "Cu", "Cu", "Cu", "Cu", "Cu", "Cu", "Cu", "Cu", "Cu", "Cu", "Cu", "Cu", "Cu", "Cu", "Cu", "Cu", "Cu", "Cu", "Cu", "Cu", "Cu", "Cu", "Cu", "Cu", "Cu", "Cu", "Cu", "Cu", "Cu", "Cu", "Cu", "Cu", "Cu", "Cu", "Cu", "Cu", "Cu", "Cu", "Cu", "Cu", "Cu", "Cu", "Cu", "Cu", "Cu", "Cu", "Cu", "Cu", "Cu", "Cu", "Cu", "Cu", "Cu", "Cu", "Cu", "Cu", "Cu", "Cu", "Cu", "Cu", "Cu", "Cu", "Cu", "Cu", "Cu", "Cu", "Cu", "Cu", "Cu", "Cu", "Cu"], "positions_angstrom": [[-0.086, 5.949, 11.746], [-5.798, 5.876, 11.569], [-0.013, 0.155, 11.745], [-2.853, 3.079, 11.756], [-2.851, 8.776, 11.562], [3.005, 3.007, 11.752], [-0.344, 2.816, 11.843], [-0.344, 8.7, 11.809], [-5.94, 8.492, 11.83], [-2.672, 5.825, 11.834], [-8.281, 5.622, 11.806], [3.242, 5.649, 11.842], [1.645, 7.43, 10.098], [-4.116, 7.425, 9.916], [1.655, 1.659, 10.086], [-4.487, 4.518, 9.992], [-4.528, 10.327, 10.028], [1.216, 4.563, 10.062], [-2.883, 5.785, 9.774], [-8.648, 5.788, 9.792], [2.87, 5.784, 9.826], [-5.731, 2.892, 9.787], [-5.744, 8.676, 9.78], [0.018, 2.9, 9.824], [-1.232, 1.242, 9.551], [-1.232, 7.032, 9.563], [-7.006, 7.034, 9.536], [-1.632, 4.144, 9.576], [-7.373, 4.152, 9.499], [4.105, 4.117, 9.565], [-2.844, 2.738, 7.725], [-2.844, 8.519, 7.725], [-8.598, 8.519, 7.725], [-0.032, 5.629, 7.725], [-5.786, 5.629, 7.725], [-5.786, 11.41, 7.725], [2.471, 5.868, 7.725], [-3.282, 5.868, 7.725], [-9.036, 5.868, 7.725], [-5.348, 2.977, 7.725], [-5.348, 8.758, 7.725], [0.405, 2.977, 7.725], [-1.515, 4.258, 6.043], [-7.269, 4.258, 6.043], [-7.269, 10.039, 6.043], [-1.362, 1.368, 6.042], [-1.362, 7.149, 6.042], [-7.115, 7.149, 6.042], [-5.697, 2.867, 5.801], [-5.697, 8.648, 5.801], [0.056, 2.867, 5.801], [-2.933, 5.758, 5.801], [-8.687, 5.758, 5.801], [2.821, 5.758, 5.801], [-4.426, 4.439, 5.5], [-4.426, 10.22, 5.5], [1.328, 4.439, 5.5], [1.549, 7.33, 5.503], [-4.205, 7.33, 5.503], [-9.958, 7.33, 5.503], [-3.441, 15.075, 14.778], [-4.001, 12.774, 14.488], [-5.095, 16.777, 14.762], [-5.721, 14.493, 13.794], [-0.542, 17.977, 14.803], [-1.112, 15.651, 14.569], [-7.418, 16.212, 14.574], [-7.988, 13.876, 14.789], [-2.826, 17.37, 13.797], [-9.072, 17.853, 13.679], [-9.775, 15.662, 14.746], [-4.53, 19.088, 14.496], [-11.0, 19.754, 13.694], [-11.468, 17.336, 14.584], [-6.22, 20.739, 13.72], [-6.892, 18.569, 14.777], [-13.155, 19.062, 14.771], [-13.846, 16.866, 13.745], [-8.63, 20.23, 14.583], [-10.276, 21.967, 14.734], [-2.01, 16.468, 16.653], [-2.555, 14.128, 16.851], [-3.728, 18.19, 16.626], [-4.31, 15.881, 16.887], [-4.881, 13.571, 16.633], [0.324, 17.009, 16.851], [-6.058, 17.632, 16.847], [-6.601, 15.292, 16.649], [-1.432, 18.77, 16.894], [-7.806, 19.397, 16.857], [-8.393, 17.097, 16.657], [-8.936, 14.751, 16.85], [-9.432, 21.052, 16.848], [-10.052, 18.775, 15.856], [-10.681, 16.498, 16.853], [-5.509, 19.977, 16.614], [-11.722, 20.45, 16.646], [-12.307, 18.152, 16.853], [-7.174, 21.662, 15.882], [-14.602, 17.57, 16.59], [-1.03, 17.457, 18.882], [-1.605, 15.144, 18.882], [-2.756, 19.191, 18.882], [-3.331, 16.878, 18.882], [-3.907, 14.566, 18.882], [-4.482, 12.254, 18.882], [-5.057, 18.613, 18.882], [-5.633, 16.3, 18.882], [-6.208, 13.988, 18.882], [-6.784, 20.347, 18.882], [-7.359, 18.035, 18.882], [-7.934, 15.722, 18.882], [-8.51, 22.082, 18.882], [-9.085, 19.769, 18.882], [-9.66, 17.457, 18.882], [-10.236, 15.144, 18.882], [-10.811, 21.503, 18.882], [-11.386, 19.191, 18.882], [-11.962, 16.878, 18.882], [-13.688, 18.613, 18.882], [-2.948, 15.53, 20.938], [-3.523, 13.217, 20.938], [-4.674, 17.264, 20.938], [-5.249, 14.952, 20.938], [-0.071, 18.42, 20.938], [-0.646, 16.108, 20.938], [-6.975, 16.686, 20.938], [-7.551, 14.373, 20.938], [-2.372, 17.842, 20.938], [-8.701, 18.42, 20.938], [-9.277, 16.108, 20.938], [-4.098, 19.576, 20.938], [-10.428, 20.154, 20.938], [-11.003, 17.842, 20.938], [-5.824, 21.311, 20.938], [-6.4, 18.998, 20.938], [-12.729, 19.576, 20.938], [-13.304, 17.264, 20.938], [-8.126, 20.733, 20.938], [-9.852, 22.467, 20.938]]}, "run_times": ["search of a film's placings with PET-MAD (140 atoms): 203 s on 16 vCPUs (AMD EPYC).", "r²SCAN+rVV10 relaxation of a slab, 5 runs (60 to 140 atoms): 105 to 1,080 s each on 16 vCPUs (AMD EPYC, Intel Xeon).", "r²SCAN+rVV10 levels of a slab (140 atoms): 111 s on 16 vCPUs (AMD EPYC)."]}